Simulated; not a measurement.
{"step": "Si2H6* + F* → SiH3SiH2* + HF*", "covered_by": "F*, 10 in the cell, or 9.9 a nm²", "face": "Rh(111)", "about": "Part of a network of reactions for the thermal atomic layer deposition of Rh on itself. The slab was cut from the crystal at rev-vdW-DF2's lattice (a = 3.811 Å), and is 6.6 Å thick, with its lowest 50% of atoms held. In rev-vdW-DF2's tests of this slab with Cl, CO and an adatom, a finer k-mesh than the energies' moved an energy of adsorption by up to 0.01 eV (0.6%), a wider cell (where the site was the same) by 0.04 eV (2.1%), and more held layers by 0.06 eV (3.0%), where the percentages are of those energies' mean size. The clean slab has no moment in rev-vdW-DF2, but r²SCAN+rVV10 has a magnetic state that is 3 meV an atom lower, which isn't used.", "method": "Plane-wave PAW DFT in our DFT code. rev-vdW-DF2 made the structures and vibrations, from starts that learned potentials proposed, and r²SCAN+rVV10, optB88-vdW and RPBE are single points on those structures. optB88-vdW is close kin to rev-vdW-DF2, so their agreement shows little. RPBE has no dispersion, so it binds large fragments too weakly, to the slab and to each other. A star marks what is adsorbed. Energies are electronic, with no zero-point energy unless they say so. PET-MAD ran with D3 dispersion. The slab is Rh64, with its lowest 32 atoms held, in a cell of 1.01 nm² by 25 Å, with a dipole correction. Its k-mesh is 2×2 shifted for structures and 3×3 shifted for energies, which are extrapolated from a Gaussian smearing of 0.2 eV. Each energy had a search for lower electronic states. rev-vdW-DF2's also tested for a magnet, and the other methods have spin only where it found one. In a bond or a structure the slab's atoms are marked (s) and the layer's (l), and z is from the slab's highest atom under the layer alone. Atoms count as bonded within 1.22 times the sum of their covalent radii plus 0.1 Å, and hollows of different stacking aren't told apart. Wavenumbers are with the slab held still, so by the reduced mass the stretch of a bond to one of its atoms is too low, by up to about half where that atom is much the lighter. The layer is held still too, so the stretch of a heavy atom's bond to one of its light atoms can be several times too low. The layer's copies are spectators, and whatever the equation names is added to them. Every structure has that same count, which stay whole on the slab but are arranged anew, and its energy is taken against the layer alone, as its own search arranged it, which needn't be the lowest way. What is added can squeeze the spectators into the rest of a small cell, which can cost more than on a wide face at this coverage. Only a metal atom that is added, bare or in a complex, may bond to spectators, and not if one of its ligands is their like. Any other bond to one counts as another species, and so as another step. Whether such a layer would form, or last at a process's temperature, isn't tested here. Each reactant and product is at its lowest found, in a cell of its own with the whole layer. But Si2H6* was sought by landing the free molecule, so a lower form may lie behind a barrier. A path may pass through such a form, and the values still count from the given one.", "the_layer_alone_in_rev-vdW-DF2": {"copies_by_their_bonds": {"F to 2 Rh": 4, "F to 1 Rh": 3, "F to 3 Rh": 3}}, "search": "The learned potential PET-MAD began 36 scans and 80 guesses with the bonds half made, and refined the lowest.", "known_errors": ["Against 15 barriers of small molecules on Ru, Rh, Ir and NiAl, derived from measurements (three are those of functionals that match molecular beams, one of them RPBE), the mean absolute error was 0.41 eV (46% of the mean size) in rev-vdW-DF2, 0.50 (55%) in r²SCAN+rVV10, 0.35 (39%) in optB88-vdW and 0.16 (18%) in RPBE. On average rev-vdW-DF2 put the 7 from the gas 0.56 eV (77%) too low, the 5 splittings on the surface 0.29 eV (31%) too low and the 3 recombinations 0.28 eV (22%) too high. In rev-vdW-DF2, 29 differences between them of over 0.2 eV (0.87 on average) were 58% off, and 86% had the right sign. So rev-vdW-DF2 missed our pass mark (0.2 eV and 25%, with differences under 50% off and 85% right in sign). RPBE met it. Trends between faces are barely tested. No measured case had a halogen, a precursor or a large ligand, or was on Mo or a silicide.", "That check is of clean faces. Among spectators only two values were checked, water's binding among O on Ru and CO's barrier to burning among O on Rh (with 0.44 of a layer, against the measured 0.5), and the mean absolute error was 0.18 eV (20% of the mean size) in rev-vdW-DF2, 0.33 (37%) in r²SCAN+rVV10, 0.18 (21%) in optB88-vdW and 0.27 (30%) in RPBE. These are too few for a pass.", "A lower arrangement may exist. A fragment that is no step's reactant has seldom had such a start.", "Of 161 random states and tops on covered faces, a search twice as long from another seed found one lower by over 0.1 eV for 29 (18%), by 1.12 eV at most, and only a higher one for 25. It found one for 1 of the 2 that had none.", "In 14 random cases with no spin in the narrower cells, VASP's r²SCAN+rVV10 gave the saddles' heights over their two ends within 0.008 eV of this program's on average (1.0% of their mean size), and 0.04 eV at worst."], "outcome": "Its barrier is unknown, which doesn't show that the step is slow. The search with the potential found no path from these reactants to these products. That may mean that the layer leaves it no room or reacts with it, or only that the search failed.", "reaction_energy_eV": {"covered": {"rev-vdW-DF2": -1.84, "r²SCAN+rVV10": -1.69, "optB88-vdW": -1.88, "RPBE": -2.3, "range": "0.61 eV, 32% of their mean size (0.19 eV without RPBE)", "signs": "agree"}}, "notes": ["HF* is bound differently on the clean face (no bond to the slab), so the two faces' values are of unlike states."], "doubts": ["Some of these results are doubtful; see the notes after them."], "notes_on_the_results": {"doubts": ["On PET-MAD 29 of 56 starts of Si2H6* broke up, so it may split where it reaches the slab, as most of those starts put it in a ready hole in the layer. Its state is only the lowest that stayed whole.", "In rev-vdW-DF2 2 of 5 starts of HF* didn't stay as they were. The lowest of those bonded to a spectator, or changed or pushed off one, 0.00 eV above the given state."]}, "run_times": ["a search for a fragment's layers with the learned potential PET-MAD (88 atoms): 1,709 s on 16 vCPUs (AMD EPYC).", "anneals by molecular dynamics, and relaxations with a learned potential, and not DFT (74 atoms): 104 s on one shared H100.", "relaxations with a learned potential, and not DFT (74 atoms): 1 s on one shared H100.", "rev-vdW-DF2 relaxation of a slab in our DFT code, 4 runs (74 atoms): 43 to 80 s each on 16 vCPUs (AMD EPYC).", "rev-vdW-DF2 single point on a slab in our DFT code, with a search for lower electronic states (74 atoms): 287 s on 16 vCPUs (AMD EPYC).", "a search for a fragment's poses with the learned potential PET-MAD (72 atoms): 198 s on 16 vCPUs (AMD EPYC).", "a search for a fragment's poses among spectators with the learned potential PET-MAD (82 atoms): 709 s on 16 vCPUs (Intel Xeon).", "a search for a step's saddles with the learned potential PET-MAD (83 atoms): 2,318 s on 16 vCPUs (Intel Xeon)."]}